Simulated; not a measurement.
{"material": "amorphous SiO₂/largely crystalline HfO₂ with an oxide layer of 75% Tl and 25% La", "family": "dipole layers between amorphous silica and largely crystalline hafnia", "design": {"dopant": "Tl", "codopant": "La", "share": 25}, "added_cations_1e14_per_cm2": {"La": 1.81, "Tl": 5.44}, "method": "Learned potentials made this structure. NEP89 quenched the two films, and PET-MAD relaxed them, and then, with every mass set to 25 u, melted the middle of the stack at 5000 K, held it at 3200 K for 4.5 ps, cooled it to 1400 K in 9 ps and then to 100 K, and relaxed it. r²SCAN at 500 eV (PAW, Γ point, dipole correction) then relaxed it for up to 12 steps, towards 0.12 eV/Å. Atoms tagged 0 stayed where the potentials put them, and those tagged 2 moved as one body. The undoped stacks' and crystalline oxides' values were calculated beforehand in the DFT code, with the same PAW files. A threshold shift is the vacuum step of a blank, which is the same stack with a layer of HfO₂, less this stack's.", "check_against_measurements": "This method missed its check: for six elements, differences between mean shifts were 0.32 V off, where 0.25 was allowed and predicting no change gives 0.44. That supports a large change's direction, and not its size. The other quantities are unchecked. No measured shift was compared for Tl.", "limits": "There is no silicon channel, gate metal or fixed charge, and the layer was put at the interface by hand. The potentials have no explicit long-range electrostatics. PET-MAD's energies favour large dipoles more than r²SCAN's do, so it probably exaggerates differences between layers. The slab's free faces can set its gap. The melt's height is fixed by an assumed volume for each oxide, which the added thickness mostly repeats.", "note": "This is one small glass. Its step scatters from glass to glass by 0.6 to 1.2 V, depending on the layer, so only the mean of many is a prediction. A state's shares are as the DFT code divides it among the atoms, and another division would give other shares.", "zero_of_the_shifts": "The blank only adds HfO₂ to HfO₂, which should shift nothing, yet its vacuum step lies 0.26 ± 0.05 V from that of the stack with no layer, for an unknown cause. So the zero of these shifts is unsure by about that much, and those from the blank were mostly more negative than the measured ones.", "threshold_shift_of_all_cells_V": {"mean": -1.09, "standard_error": 0.087, "cells": 125, "mean_from_the_stack_with_no_layer": -0.82}, "r2SCAN": {"vacuum_step_hafnia_less_silica_eV": 0.076, "slab_gap_eV": 2.755, "highest_filled_state_shares": {"Si": 0.0, "O": 0.47, "Hf": 0.03, "La": 0.02, "Tl": 0.48}, "lowest_empty_state_shares": {"Si": 0.01, "O": 0.32, "Hf": 0.06, "La": 0.15, "Tl": 0.46}, "threshold_shift_V": -1.855, "largest_force_left_eV_per_angstrom": 0.077, "dopants": {"La": {"effective_coordination_number": 3.5, "oxygen_bond_angstrom": 2.286, "share_of_its_oxygens_on_Si": 0.71, "share_of_its_oxygens_on_Hf": 0.14}, "Tl": {"effective_coordination_number": 3.52, "oxygen_bond_angstrom": 2.587, "share_of_its_oxygens_on_Si": 0.3, "share_of_its_oxygens_on_Hf": 0.7}}, "Si_O_Si_bridges": 45, "oxygens_on_one_Si": 6, "O_O_bonds": 0}, "structure_from_the_learned_potentials": {"cell_angstrom": [10.5, 10.5, 29.0], "elements": "Si O O Si O O O O O O O O O O Si O O O O Si O Si O Si O O O Si O O Si O Si Si O O O O O Si O O Si Si Si Si Si O O O O O O Si Si O O O Si Si Si Si O O O O O O Si Si O O O O O Hf O O Hf Hf O O O Hf Hf O Hf O Hf O O Hf O O O O O O O O O O Hf Hf O Hf O Hf Hf Hf O O Hf O O O O O O O O Hf O O O O O O Hf O O Hf O Hf Hf O Hf O Hf Hf Hf O O O La O Tl Tl Tl Tl Tl O O La O O O Tl", "tags": "01100000110010110111111101010010011001101110101111100110110000110000011012222112121222122211122222122121112111112111221112112121122211112221212211111111111111", "positions_angstrom": [[5.218, 5.362, 7.855], [1.231, 6.014, 11.335], [8.116, 3.784, 9.216], [4.324, 3.213, 5.966], [1.137, 1.319, 5.782], [6.629, 0.207, 5.984], [0.399, 10.289, 7.936], [4.559, 6.758, 7.296], [2.564, 4.863, 9.372], [2.962, 2.079, 13.038], [2.836, 3.386, 5.324], [2.194, 7.564, 6.512], [0.932, 8.061, 9.651], [7.838, 1.337, 8.102], [1.674, 3.49, 9.138], [9.489, 6.11, 9.943], [4.456, 1.588, 6.095], [9.166, 9.213, 9.862], [3.584, 7.808, 16.565], [9.39, 1.617, 12.006], [5.484, 5.55, 9.418], [4.686, 9.548, 9.232], [4.612, 10.415, 10.615], [6.791, 1.963, 13.676], [0.028, 6.51, 5.363], [9.398, 10.491, 12.235], [10.154, 7.907, 7.517], [0.165, 7.03, 10.637], [5.563, 3.87, 5.09], [4.366, 4.037, 7.389], [3.072, 2.742, 11.596], [4.326, 9.26, 6.143], [7.028, 4.199, 5.792], [9.381, 4.785, 8.953], [10.116, 7.898, 11.879], [3.38, 8.829, 8.508], [7.637, 2.713, 6.0], [5.611, 8.254, 9.67], [5.87, 0.938, 12.696], [1.472, 2.885, 6.06], [3.738, 6.789, 10.87], [7.676, 8.504, 12.238], [7.151, 7.051, 12.904], [0.607, 7.782, 6.194], [2.726, 5.547, 10.833], [0.201, 0.11, 6.315], [9.026, 9.081, 11.546], [6.251, 6.495, 11.65], [0.102, 2.469, 12.576], [5.916, 3.244, 14.068], [6.069, 7.208, 14.143], [1.792, 2.91, 7.652], [9.182, 0.542, 6.003], [5.321, 6.826, 10.408], [8.009, 2.156, 9.471], [9.522, 5.233, 7.413], [6.747, 1.604, 10.289], [2.069, 2.469, 10.337], [10.381, 8.952, 8.749], [7.81, 1.194, 6.5], [5.103, 0.162, 6.536], [3.623, 8.076, 7.082], [0.156, 3.919, 9.406], [9.278, 1.753, 10.377], [5.194, 0.178, 8.144], [0.514, 9.245, 5.479], [6.644, 5.122, 7.087], [0.252, 3.848, 5.587], [9.777, 5.136, 5.826], [5.468, 1.224, 11.14], [4.542, 2.516, 10.98], [8.309, 4.967, 5.104], [6.12, 1.618, 17.844], [5.45, 8.518, 22.085], [5.452, 5.799, 21.901], [1.954, 7.054, 23.483], [1.953, 5.8, 21.901], [2.337, 5.035, 18.001], [8.844, 5.864, 19.715], [5.448, 1.798, 23.474], [7.211, 9.737, 20.248], [3.698, 0.505, 23.839], [3.69, 9.857, 20.235], [7.199, 9.636, 22.371], [0.201, 4.391, 22.389], [1.948, 3.273, 22.092], [3.426, 8.585, 18.44], [7.197, 2.945, 23.908], [8.947, 1.798, 23.477], [8.95, 3.276, 22.096], [3.075, 4.386, 11.909], [3.48, 3.385, 18.384], [5.187, 9.882, 15.489], [7.199, 8.2, 23.905], [1.944, 0.55, 21.888], [8.954, 5.804, 21.907], [8.947, 0.551, 21.888], [1.952, 8.52, 22.085], [1.636, 7.683, 18.828], [0.198, 2.945, 23.91], [5.448, 0.547, 21.887], [5.928, 6.933, 17.769], [3.7, 4.388, 22.381], [2.066, 0.752, 19.732], [0.208, 5.108, 20.145], [5.469, 5.83, 19.646], [3.702, 8.202, 23.904], [2.06, 5.978, 19.753], [6.712, 0.187, 16.55], [7.222, 3.187, 18.737], [8.44, 4.754, 18.099], [5.432, 4.239, 18.299], [5.451, 7.052, 23.484], [9.126, 7.516, 18.63], [3.666, 4.606, 20.235], [1.641, 2.421, 18.768], [7.197, 0.504, 23.844], [3.704, 5.757, 23.856], [3.924, 7.104, 19.758], [7.078, 1.807, 20.21], [0.192, 10.383, 20.092], [3.701, 9.636, 22.367], [7.186, 4.522, 20.295], [2.359, 10.265, 18.021], [7.201, 5.757, 23.861], [7.083, 7.007, 20.073], [8.951, 8.523, 22.093], [7.364, 1.207, 14.986], [8.809, 0.649, 19.757], [5.451, 3.272, 22.089], [0.208, 5.758, 23.864], [1.947, 1.798, 23.476], [1.556, 4.803, 14.403], [5.485, 0.561, 19.715], [7.288, 8.374, 18.581], [7.309, 8.668, 16.436], [0.202, 9.638, 22.369], [0.196, 0.503, 23.844], [8.953, 7.055, 23.489], [5.502, 7.949, 15.938], [7.2, 4.39, 22.386], [5.433, 9.569, 18.227], [3.698, 2.946, 23.905], [0.205, 8.201, 23.903], [3.658, 3.831, 14.53], [8.333, 6.044, 13.331], [1.893, 0.976, 15.983], [3.661, 9.984, 13.509], [10.429, 9.036, 17.267], [1.36, 6.488, 16.227], [7.344, 5.05, 15.684], [8.234, 10.252, 18.025], [9.055, 2.242, 18.631], [10.352, 4.643, 13.139], [3.947, 1.847, 19.672], [3.472, 2.793, 16.468], [8.085, 2.325, 12.725], [0.015, 3.471, 17.234]]}, "structure_after_r2SCAN": {"cell_angstrom": [10.5, 10.5, 29.0], "elements": "Si O O Si O O O O O O O O O O Si O O O O Si O Si O Si O O O Si O O Si O Si Si O O O O O Si O O Si Si Si Si Si O O O O O O Si Si O O O Si Si Si Si O O O O O O Si Si O O O O O Hf O O Hf Hf O O O Hf Hf O Hf O Hf O O Hf O O O O O O O O O O Hf Hf O Hf O Hf Hf Hf O O Hf O O O O O O O O Hf O O O O O O Hf O O Hf O Hf Hf O Hf O Hf Hf Hf O O O La O Tl Tl Tl Tl Tl O O La O O O Tl", "tags": "01100000110010110111111101010010011001101110101111100110110000110000011012222112121222122211122222122121112111112111221112112121122211112221212211111111111111", "positions_angstrom": [[5.218, 5.362, 7.855], [1.209, 6.035, 11.347], [8.088, 3.805, 9.205], [4.324, 3.213, 5.966], [1.137, 1.319, 5.782], [6.629, 0.207, 5.984], [0.399, 10.289, 7.936], [4.559, 6.758, 7.296], [2.522, 4.883, 9.363], [2.96, 2.027, 12.952], [2.836, 3.386, 5.324], [2.194, 7.564, 6.512], [0.919, 8.063, 9.655], [7.838, 1.337, 8.102], [1.646, 3.503, 9.132], [9.472, 6.125, 9.937], [4.456, 1.588, 6.095], [9.165, 9.25, 9.838], [3.254, 7.994, 16.382], [9.384, 1.676, 11.989], [5.473, 5.542, 9.413], [4.688, 9.545, 9.229], [4.603, 10.411, 10.599], [6.73, 2.043, 13.593], [0.028, 6.51, 5.363], [9.425, 10.544, 12.216], [10.154, 7.907, 7.517], [0.142, 7.04, 10.652], [5.563, 3.87, 5.09], [4.366, 4.037, 7.389], [3.047, 2.727, 11.532], [4.326, 9.26, 6.143], [7.028, 4.199, 5.792], [9.361, 4.8, 8.958], [10.08, 7.939, 11.864], [3.38, 8.829, 8.508], [7.637, 2.713, 6.0], [5.603, 8.244, 9.642], [5.843, 0.982, 12.643], [1.472, 2.885, 6.06], [3.732, 6.773, 10.872], [7.631, 8.61, 12.175], [7.077, 7.19, 12.882], [0.607, 7.782, 6.194], [2.688, 5.551, 10.839], [0.201, 0.11, 6.315], [9.014, 9.142, 11.525], [6.285, 6.523, 11.608], [0.074, 2.563, 12.557], [5.846, 3.328, 13.914], [5.896, 7.434, 13.999], [1.792, 2.91, 7.652], [9.182, 0.542, 6.003], [5.31, 6.824, 10.4], [7.997, 2.174, 9.465], [9.522, 5.233, 7.413], [6.727, 1.623, 10.256], [2.021, 2.45, 10.297], [10.381, 8.952, 8.749], [7.81, 1.194, 6.5], [5.103, 0.162, 6.536], [3.623, 8.076, 7.082], [0.126, 3.916, 9.374], [9.27, 1.778, 10.357], [5.194, 0.178, 8.144], [0.514, 9.245, 5.479], [6.644, 5.122, 7.087], [0.252, 3.848, 5.587], [9.777, 5.136, 5.826], [5.443, 1.244, 11.098], [4.493, 2.505, 10.858], [8.309, 4.967, 5.104], [5.778, 1.785, 17.7], [5.08, 8.707, 21.927], [5.081, 5.988, 21.743], [1.583, 7.243, 23.324], [1.582, 5.989, 21.743], [1.949, 5.177, 17.848], [8.489, 6.031, 19.559], [5.078, 1.987, 23.316], [6.839, 9.922, 20.09], [3.328, 0.694, 23.681], [3.329, 10.026, 20.069], [6.829, 9.825, 22.213], [-0.17, 4.58, 22.23], [1.577, 3.462, 21.934], [3.081, 8.748, 18.284], [6.826, 3.135, 23.75], [8.576, 1.988, 23.319], [8.579, 3.466, 21.938], [3.07, 4.36, 11.857], [3.109, 3.544, 18.258], [4.897, 10.07, 15.318], [6.828, 8.389, 23.747], [1.573, 0.739, 21.73], [8.583, 5.994, 21.749], [8.576, 0.74, 21.73], [1.581, 8.71, 21.926], [1.288, 7.836, 18.617], [-0.173, 3.134, 23.752], [5.078, 0.737, 21.729], [5.562, 7.108, 17.622], [3.329, 4.577, 22.223], [1.698, 0.915, 19.575], [-0.156, 5.29, 19.99], [5.104, 6.006, 19.501], [3.331, 8.391, 23.745], [1.692, 6.153, 19.593], [6.407, 0.348, 16.435], [6.864, 3.348, 18.598], [8.12, 4.902, 17.934], [5.072, 4.41, 18.148], [5.08, 7.241, 23.326], [8.762, 7.675, 18.472], [3.297, 4.784, 20.073], [1.26, 2.58, 18.611], [6.826, 0.693, 23.686], [3.333, 5.946, 23.698], [3.557, 7.275, 19.599], [6.713, 1.989, 20.066], [-0.174, 10.554, 19.927], [3.33, 9.826, 22.209], [6.83, 4.702, 20.127], [2.005, 10.423, 17.869], [6.83, 5.946, 23.703], [6.718, 7.178, 19.931], [8.58, 8.712, 21.935], [7.252, 1.323, 14.938], [8.45, 0.825, 19.614], [5.08, 3.462, 21.931], [-0.162, 5.947, 23.706], [1.576, 1.987, 23.317], [1.563, 4.918, 14.264], [5.118, 0.735, 19.567], [6.931, 8.536, 18.454], [6.972, 8.824, 16.314], [-0.169, 9.828, 22.211], [-0.175, 0.693, 23.686], [8.582, 7.244, 23.331], [5.188, 8.136, 15.771], [6.829, 4.58, 22.228], [5.082, 9.748, 18.061], [3.327, 3.135, 23.747], [-0.166, 8.39, 23.745], [3.599, 3.845, 14.449], [8.248, 6.226, 13.406], [1.747, 0.979, 15.743], [3.426, 9.944, 13.281], [10.057, 9.207, 17.071], [1.125, 6.669, 16.066], [7.006, 5.318, 15.744], [7.898, 10.412, 17.89], [8.706, 2.416, 18.493], [10.188, 4.684, 13.318], [3.574, 2.013, 19.525], [3.183, 2.871, 16.376], [8.062, 2.375, 12.683], [-0.312, 3.486, 17.035]]}, "run_times": ["melt and quench of 2 cells with the learned potential PET-MAD, 64 runs (158 atoms): 2,806 to 4,915 s each on 4 vCPUs (AMD EPYC, Intel Xeon).", "r²SCAN relaxation, 125 runs (158 atoms): 82 to 870 s each on 16 vCPUs (AMD EPYC, Intel Xeon).", "HSE06 single point, 4 runs (158 atoms): 416 to 994 s each on 16 vCPUs (AMD EPYC, Intel Xeon)."]}